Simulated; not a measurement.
{"formula": "Li3Tl3CdBr8", "space_group": "R-3m", "property": "refractive index and optical absorption", "method": {"name": "r²SCAN+rVV10 by independent particles, moved to HSE06's gap, without excitons, local fields, phonons or spin–orbit coupling", "program": "dft", "known_error": "In our tests on 54 crystals with direct gaps over 1.2 eV, it missed the refractive index measured below the gap by 3% on average, while Abbe numbers were about a quarter too high, and absorption near the edge was often only half the measured."}, "notes": ["If p, d or f levels of Tl form a band edge, spin–orbit coupling mixes them, which can brighten a weak or forbidden transition, though not one that parity forbids.", "The onsets share the error of HSE06's gap. In our tests on ten halides of Tl or Pb, HSE06 without spin–orbit coupling missed the measured gap by 0.3 eV on average, either way.", "In our tests on five halides of Tl or Pb, HSE06's gap with the coupling was 0.4 to 1.0 eV narrower than the measured one.", "Coordinates of k are in the reciprocal axes of the conventional cell.", "The remaining notes are on the crystal's structure and ground state.", "Without spin–orbit coupling, the gap in r²SCAN+rVV10 of a halide of Tl or Pb is typically about 10% too narrow.", "With spin–orbit coupling a gap in r²SCAN+rVV10 is usually too narrow, so it needn't be nearer the real one than the gap without."], "caution": "Some of these results are doubtful; see the notes after them.", "structure": {"cell": {"a": 8.032, "c": 22.887}, "sites": [["Li", "9d", 0.5, 0, 0.5], ["Tl", "9e", 0.5, 0, 0], ["Cd", "3b", 0, 0, 0.5], ["Br", "6c", 0, 0, 0.2319], ["Br", "18h", 0.1648, 0.8352, 0.1004]], "relaxed_in": "r²SCAN+rVV10", "starting_structure": "a calculated one from the Alexandria database"}, "values": {"refractive_index_at_long_wavelengths": 2.04, "electronic_permittivity": 4.15, "refractive_index_at_589_nm": 2.11, "refractive_index_at_589_nm_by_polarisation": {"across c": 2.07, "along c": 2.19}, "birefringence_at_long_wavelengths": 0.105, "birefringence_at_589_nm": 0.124, "abbe_number": 19, "onset_of_direct_absorption_at_1_per_μm_eV": 3.98, "onset_above_band_gap_eV": 1.25, "onset_of_direct_absorption_at_10_per_μm_eV": 4.28, "direct_absorption_at_589_nm_per_μm": 0, "efficiency_of_an_ideal_solar_cell_0.5_μm_thick_by_direct_absorption_percent": 0.1}, "ground_state": {"method": "r²SCAN+rVV10", "program": "dft", "energy_above_hull_meV_per_atom": 44, "magnetic_order": "none"}, "notes_on_the_results": {"notes": ["Every transition is moved up by 0.48 eV, which makes the least direct gap 3.56 eV, as in HSE06. The band gap in HSE06 is 2.73 eV, and without phonons nothing is absorbed between the two.", "The transition across r²SCAN+rVV10's least direct gap, at the zone-boundary point k = (0, 0, 1.5), is forbidden or nearly so: its Kane energy 2|p|²/m is under 0.01 eV. The first transition at that point whose mean Kane energy is 1 eV or more lies 1.11 eV higher.", "Direct absorption that is under 1 per μm, but can still matter in a thick piece, begins at the least direct gap of 3.56 eV.", "The polarisations' onsets lie close together: their spread, from where one reaches 1 per μm to where all do, is 0.01 eV.", "Up to 11 eV, the mean ε₂, smoothed by 0.1 eV, has peaks of 7.1 at 6.2 eV and 4.4 at 9.3 eV.", "Sunlight (AM1.5G) offers 3.7 mA/cm² above the band gap of 2.73 eV, of which a film 500 nm thick on a mirror, with no reflection at its front, absorbs 0.0 by direct transitions. With only the radiative loss of a perfect absorber with that gap, a film's efficiency would be 0.1%. With so indirect a gap a real film also absorbs with a phonon's help, as silicon does, and could be far more efficient.", "Spin–orbit coupling, which is left out, narrows the least direct gap by 0.22 eV, and may move the onsets by as much."]}, "run_times": {"this_property": ["HSE06 single point with band energies (15 atoms, 25 k-points, bands at 2 k-points): 26 s on 16 vCPUs (Intel Xeon).", "r²SCAN+rVV10 single point with independent-particle optics (15 atoms, 50 k-points, 138 bands, k·p interpolation between the k-points): 3.2 min on 4 vCPUs (Intel Xeon).", "r²SCAN+rVV10 single point with independent-particle optics (15 atoms, 50 k-points, 1 k-point for the optics, 33 empty bands): 76 s on 4 vCPUs (Intel Xeon).", "Together these used 25 vCPU-minutes."]}}